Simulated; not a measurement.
{"film": "amorphous MgSiO₃", "guest": "Cr", "method": "Plane-wave PAW DFT in our DFT code, at Γ, in fixed periodic cells with one added atom of the guest. Many starts were proposed by a learned potential, and r²SCAN found every structure here, with a cutoff of 330 eV, coarse grids and a held total spin. Energies are single points at those structures, with a free spin and the program's search for lower electronic states, in r²SCAN, r²SCAN+rVV10 and PBEsol at 570 eV, and in HSE06 and DD-PBE0 at 510 eV. (The cutoffs are smooth, and the program's warnings quote their upper ends, 10% higher.) Another method may prefer another site, spin or path than r²SCAN's. DD-PBE0 is PBE0 with 1/ε∞ of exact exchange, here 0.4. A full shell with a wide gap was tested for a magnetic state only in r²SCAN. There is no spin–orbit coupling, and no thermal or zero-point term. A cell's highest filled and lowest empty Kohn–Sham levels are given where they lie at the guest, shifted for its images, which can put them outside the gap.", "cells": "The film is modelled by 5 periodic cells, with no surface, which were chosen from 8 for a low energy and a wide gap. They were quenched from the melt, with springs to keep hot anions from pairing: 5 by the learned potential NEP89, under 1 GPa, at a median of about 9 K/ps. The learned potential PET-MAD-S 1.6 then annealed each briefly and kept whichever of 210 or more local disturbances lowered it, and r²SCAN+rVV10 relaxed it to zero stress. This record uses 2 of them.", "check_against_measurements": "We found no measured energy of solution or charge level to check these against. Ten ions' bonds in silica, two silicate glasses and As₂Se₃ were a mean of 3.7% from those in X-ray absorption, and mostly too long, which missed our mark of 3%. The measured ions have compensating charges nearby, which these lack, and six are in a glass of another composition.", "known_errors": "Cells scatter by a median 0.14 eV, and in 10 trials another seed's first search moved the stablest energy by a mean of 0.15 eV (each about 6% of a typical one), and at worst by 0.65 eV. In cells four times as large, 9 energies at charge +1 moved by a mean of 0.02 eV (about 1%), 16 at +2 by 0.10 eV (2%), and 10 at higher charges by 0.25 eV (5%), and at worst by 0.53 eV. About a tenth of charged sites have a potential that is centred away from the guest, and can be further off. VASP's r²SCAN, at the same structures, differed from 21 energies of solution by a mean of 0.04 eV (1.5%). A search twice as hard found a site over 0.1 eV lower for 16 of 81 charges, and ended that much higher for 3. Real films have rarer and deeper sites, and other defects, than a few small cells do, and their density may differ.", "film_alone": {"atoms_in_a_cell": {"Mg": 22, "O": 66, "Si": 22}, "density_g_per_cm3": 2.81, "r²SCAN_permittivity_at_Γ_as_a_median_of_three_cells": {"static": 7.14, "optical": 2.53}, "gap_at_Γ_eV": {"r²SCAN": 4.49, "r²SCAN+rVV10": 4.39, "PBEsol": 3.8, "HSE06": 5.57, "DD-PBE0": 7.84}}, "definitions": "An energy of solution is that of moving one atom from its own crystal (antiferromagnetic bcc Cr, relaxed in each semilocal method on a dense mesh), or from the vacuum, to the lowest site found in a cell. Any electrons go to or from the middle of that method's gap. A real contact sets another Fermi level, and each eV higher adds the charge × 1 eV, so a negative energy needn't mean that the metal dissolves. A charge is the whole cell's, and needn't be the guest's oxidation state. Its images are corrected by Kumagai and Oba's scheme. Charges from 0 to +4 were tried. A learned potential relaxed over 100 starts in a cell, in its voids and its bonds, and at each charge r²SCAN relaxed the lowest few and some others. In cell 1 r²SCAN also started from low sites found there for Mn, Pt and Au. In cell 2 r²SCAN also started from low sites found there for Zn, Ir and W. The guest replaces no atom, so a slow reaction with the film could end lower. A charge has values only if r²SCAN leaves no loose electron, hole or spin in the film in at least half of the cells, though the film's own bonds may take up or give a pair of electrons. A level under 0 or over the gap lies in a band. Two of the film's atoms count as bonded up to 0.33 Å over their covalent radii's sum, unless both are Si, Ge, B or P and they share two or more N, O or C neighbours. A bond is listed as broken or made only if their distance also changes by over 0.5 Å, and a metal's contacts with metals, Si or Ge aren't listed.", "stablest_charge_at_mid-gap": {"r²SCAN": "+2", "r²SCAN+rVV10": "+2", "PBEsol": "+2", "HSE06": "+2", "DD-PBE0": "+2"}, "its_mean_energy_of_solution_eV": {"from_its_crystal": {"PBEsol": 0.98}, "from_the_free_atom": {"r²SCAN": -3.42, "r²SCAN+rVV10": -3.82, "PBEsol": -3.77, "HSE06": -3.8, "DD-PBE0": -4.42}}, "references'_moments_μB": {"the_free_atom": 6.0, "an_atom_of_its_crystal": {"r²SCAN": 2.4, "r²SCAN+rVV10": 2.4, "PBEsol": 0.0}}, "mean_charge_levels_over_the_valence_edge_eV": {"r²SCAN": {"+4/+3": -1.1, "+3/+2": 1.5, "+2/+1": 2.78, "+1/0": 3.43}, "r²SCAN+rVV10": {"+4/+3": -1.04, "+3/+2": 1.5, "+2/+1": 2.75, "+1/0": 3.39}, "PBEsol": {"+4/+3": -0.67, "+3/+2": 1.44, "+2/+1": 2.5, "+1/0": 2.92}, "HSE06": {"+4/+3": -0.86, "+3/+2": 2.04, "+2/+1": 3.77, "+1/0": 4.3}, "DD-PBE0": {"+4/+3": -0.17, "+3/+2": 3.16, "+2/+1": 5.28, "+1/0": 5.75}}, "methods_agree_on": {"the_stablest_charge": true, "the_sign_from_its_crystal": false, "the_sign_from_the_free_atom": true}, "by_charge": {"0": {"mean_from_its_crystal_eV": {"r²SCAN": 1.79, "r²SCAN+rVV10": 1.68, "PBEsol": 2.61}, "mean_from_the_free_atom_eV": {"r²SCAN": -1.7, "r²SCAN+rVV10": -2.07, "PBEsol": -2.14, "HSE06": -1.31, "DD-PBE0": -1.22}, "r²SCAN_lowest_sites": {"cell 1": {"from_its_crystal_eV": 2.05, "film's_bonds_changed": {"broken": {"Mg–O": 2}, "made": {"Mg–O": 3}}, "neighbours_Å": "O 2.07, O 2.17, O 2.28, Mg 2.76", "guest's_Bader_charge_e": 0.31, "cell's_moment_μB": 4.0, "guest's_Hirshfeld_moment_μB": 4.0, "highest_filled_level": {"over_the_film's_valence_edge_eV": 3.17, "share_on_the_guest": 0.25}, "atoms_within_3.6_Å_of_the_guest_xyz": "O -1.39 -0.14 -1.52; O 1.82 0.95 0.70; O 0.91 -1.87 0.93; Mg -1.24 2.45 0.36; Mg 0.19 -0.13 -3.12; Mg 3.12 0.09 -0.58; O 2.19 -0.19 -2.42; Mg 0.21 -1.86 2.69; Si 1.74 2.44 1.41; O 0.98 -0.10 3.20; Si -2.43 1.06 -2.07; O 0.22 2.95 1.60; Si 1.90 -2.91 0.25; O -1.79 -2.01 2.28; O -1.40 -3.10 -1.12; Mg -2.75 -0.34 2.30"}, "cell 2": {"from_its_crystal_eV": 1.52, "film's_bonds_changed": {"broken": {"Mg–O": 4, "Si–O": 2}, "made": {"Mg–O": 1}}, "neighbours_Å": "O 1.94, O 2.00, O 2.06, O 2.08", "guest's_Bader_charge_e": 1.43, "cell's_moment_μB": 4.0, "guest's_Hirshfeld_moment_μB": 3.62, "highest_filled_level": {"over_the_film's_valence_edge_eV": 2.26, "share_on_the_guest": 0.77}, "atoms_within_3.6_Å_of_the_guest_xyz": "O -0.66 -0.84 1.61; O -0.18 -1.59 -1.21; O -0.56 1.41 -1.40; O 0.75 1.51 1.22; Mg 0.10 2.95 -0.29; Mg -1.29 0.87 2.53; Si 2.27 1.29 1.75; O 3.11 0.67 0.49; Si 0.92 -2.71 -1.51; O -1.55 2.54 1.33; Mg -2.51 -1.42 1.58; Si -1.96 1.49 -2.26; O -2.62 -0.02 -2.08; Mg -1.35 -1.42 -2.76; O 2.40 -2.22 -0.98; Mg 0.11 -2.14 2.86"}}}, "+1": {"mean_from_its_crystal_eV": {"r²SCAN": 0.6, "r²SCAN+rVV10": 0.48, "PBEsol": 1.59}, "mean_from_the_free_atom_eV": {"r²SCAN": -2.88, "r²SCAN+rVV10": -3.27, "PBEsol": -3.16, "HSE06": -2.82, "DD-PBE0": -3.05}, "r²SCAN_lowest_sites": {"cell 1": {"from_its_crystal_eV": 0.54, "charge_correction_in_that_eV": 0.23, "film's_bonds_changed": {"broken": {"Mg–O": 2}, "made": {"Mg–O": 3}}, "neighbours_Å": "O 2.02, O 2.10, O 2.40", "guest's_Bader_charge_e": 0.89, "cell's_moment_μB": 5.0, "guest's_Hirshfeld_moment_μB": 4.38, "highest_filled_level": {"over_the_film's_valence_edge_eV": 2.51, "share_on_the_guest": 0.74}, "atoms_within_3.6_Å_of_the_guest_xyz": "O -1.64 -0.29 -1.13; O 1.80 0.81 0.70; O 0.85 -2.03 0.95; Mg 3.09 -0.11 -0.51; Si 1.70 2.31 1.39; O 0.18 2.84 1.46; Si -2.50 0.91 -1.87; O 2.26 -0.34 -2.37; Mg 0.21 -2.00 2.72; O 1.04 -0.29 3.26; Mg -1.27 3.23 0.16; Mg 0.47 -0.38 -3.43; O -2.37 2.36 -1.19; Si 1.83 -3.08 0.27"}, "cell 2": {"from_its_crystal_eV": 0.67, "charge_correction_in_that_eV": 0.17, "film's_bonds_changed": {"broken": {"Mg–O": 8}, "made": {"Mg–O": 6}}, "neighbours_Å": "O 2.09, O 2.25, O 2.50", "guest's_Bader_charge_e": 0.93, "cell's_moment_μB": 5.0, "guest's_Hirshfeld_moment_μB": 4.48, "highest_filled_level": {"over_the_film's_valence_edge_eV": 2.39, "share_on_the_guest": 0.77}, "atoms_within_3.6_Å_of_the_guest_xyz": "O -0.88 0.17 1.89; O 0.94 -0.40 -2.00; O 2.02 -1.48 -0.06; O 2.02 1.79 -0.43; Si 2.37 -0.99 -1.59; Si -1.83 -1.03 2.39; O -1.31 -2.43 1.61; O -1.83 -2.01 -1.67; O -1.62 2.01 -1.93; Si 1.28 2.97 0.44; O 0.82 2.53 1.91; Mg -2.70 -2.09 0.10; Mg -0.94 1.97 2.82; O 0.00 3.56 -0.46"}}}, "+2": {"mean_from_its_crystal_eV": {"PBEsol": 0.98}, "mean_from_the_free_atom_eV": {"r²SCAN": -3.42, "r²SCAN+rVV10": -3.82, "PBEsol": -3.77, "HSE06": -3.8, "DD-PBE0": -4.42}, "r²SCAN_lowest_sites": {"cell 1": {"from_its_crystal_eV": 0.48, "charge_correction_in_that_eV": 0.99, "film's_bonds_changed": {"broken": {"Mg–O": 2}, "made": {"Mg–O": 3}}, "neighbours_Å": "O 1.97, O 1.99, O 2.01", "guest's_Bader_charge_e": 1.46, "cell's_moment_μB": 4.0, "guest's_Hirshfeld_moment_μB": 3.69, "highest_filled_level": {"over_the_film's_valence_edge_eV": 0.16, "share_on_the_guest": 0.75}, "lowest_empty_level": {"over_the_film's_valence_edge_eV": 1.99, "share_on_the_guest": 0.78}, "atoms_within_3.6_Å_of_the_guest_xyz": "O -1.62 0.05 -1.13; O 0.76 -1.67 0.78; O 1.65 1.05 0.45; Mg 3.08 0.18 -0.66; Mg 0.15 -1.77 2.61; O 0.98 -0.02 3.07; Si 1.58 2.55 1.19; Si 1.74 -2.77 0.11; O 0.04 3.04 1.23; O 2.18 -0.06 -2.50; Si -2.51 1.20 -1.96; O -1.86 -1.88 2.19; O 2.99 -1.86 -0.45; O -1.49 0.80 3.15"}, "cell 2": {"charge_correction_in_that_eV": 0.88, "film's_bonds_changed": {"broken": {"Mg–O": 18}, "made": {"Mg–O": 15}}, "neighbours_Å": "O 2.02, O 2.03, O 2.09, O 2.14, O 2.32", "guest's_Bader_charge_e": 1.45, "cell's_moment_μB": 4.0, "guest's_Hirshfeld_moment_μB": 3.62, "highest_filled_level": {"over_the_film's_valence_edge_eV": 1.41, "share_on_the_guest": 0.77}, "atoms_within_3.6_Å_of_the_guest_xyz": "O 0.75 1.72 -0.74; O -0.26 -0.94 -1.78; O -0.54 -1.86 0.79; O 0.27 1.24 1.73; O 1.86 -1.02 0.93; Si 0.96 -2.24 1.41; Mg 2.29 0.62 1.88; Si 0.31 -0.07 -3.02; O -1.94 0.17 2.34; Mg -0.33 2.98 0.50; Mg 0.01 -2.85 -1.20; Si 1.87 1.84 -1.88; Si -0.67 1.00 3.02; O 1.88 0.38 -2.64; O -2.30 2.35 0.69; Si -3.00 1.06 1.36; O -3.49 -0.01 0.25; Mg -1.89 -1.95 2.34"}}}, "+3": {"mean_from_its_crystal_eV": {"r²SCAN": 0.81, "r²SCAN+rVV10": 0.62, "PBEsol": 1.44}, "mean_from_the_free_atom_eV": {"r²SCAN": -2.68, "r²SCAN+rVV10": -3.13, "PBEsol": -3.31, "HSE06": -3.05, "DD-PBE0": -3.66}, "r²SCAN_lowest_sites": {"cell 1": {"from_its_crystal_eV": 1.05, "charge_correction_in_that_eV": 2.09, "film's_bonds_changed": {"broken": {"Mg–O": 7}, "made": {"Mg–O": 6}}, "neighbours_Å": "O 1.90, O 1.92, O 1.97, O 2.05, O 2.06, O 2.20", "guest's_Bader_charge_e": 1.86, "cell's_moment_μB": 3.0, "guest's_Hirshfeld_moment_μB": 2.69, "highest_filled_level": {"over_the_film's_valence_edge_eV": -1.08, "share_on_the_guest": 0.66}, "lowest_empty_level": {"over_the_film's_valence_edge_eV": 1.99, "share_on_the_guest": 0.69}, "atoms_within_3.6_Å_of_the_guest_xyz": "O 1.47 -0.68 1.00; O 0.52 -0.04 -1.85; O 0.94 1.73 -0.01; O -0.72 -1.88 0.37; O -1.95 -0.08 -0.67; O -0.68 1.14 1.76; Si -0.32 2.41 0.76; Si -2.16 -1.67 -0.45; O -1.36 2.57 -0.53; Mg -0.27 1.92 -2.24; Mg -0.18 -0.69 2.88; Si 1.57 -1.00 -2.63; Si 2.78 0.01 1.72; Mg 2.39 -2.35 0.21; Mg -3.16 1.44 -0.54; Si -0.35 -3.30 1.14; O 2.23 -2.18 -1.78"}, "cell 2": {"from_its_crystal_eV": 0.56, "charge_correction_in_that_eV": 2.01, "film's_bonds_changed": {"broken": {"Mg–O": 18}, "made": {"Mg–O": 14}}, "neighbours_Å": "O 1.92, O 1.95, O 1.96, O 2.02, O 2.04", "guest's_Bader_charge_e": 1.85, "cell's_moment_μB": 3.0, "guest's_Hirshfeld_moment_μB": 2.77, "highest_filled_level": {"over_the_film's_valence_edge_eV": -1.54, "share_on_the_guest": 0.66}, "lowest_empty_level": {"over_the_film's_valence_edge_eV": 1.11, "share_on_the_guest": 0.71}, "atoms_within_3.6_Å_of_the_guest_xyz": "O 1.55 -0.85 0.75; O -0.30 -0.85 -1.73; O 0.63 1.69 -0.77; O -0.71 -1.74 0.74; O 0.11 1.21 1.64; Si 0.77 -2.18 1.33; Mg 2.16 0.76 1.84; Si 0.19 -0.01 -3.06; O -2.10 0.21 2.27; Mg -0.48 3.05 0.43; Mg -0.09 -2.86 -1.34; Si 1.75 1.89 -1.95; Si -0.83 1.03 2.96; O 1.77 0.44 -2.72; O -2.39 2.35 0.57; Si -3.14 1.11 1.27"}}}, "+4": {"mean_from_its_crystal_eV": {"r²SCAN+rVV10": 3.85, "PBEsol": 4.01}, "mean_from_the_free_atom_eV": {"r²SCAN+rVV10": 0.1, "PBEsol": -0.74, "HSE06": 0.59, "DD-PBE0": 0.42}, "r²SCAN_lowest_sites": {"cell 1": {"from_its_crystal_eV": 4.06, "charge_correction_in_that_eV": 3.46, "film's_bonds_changed": {"broken": {"Mg–O": 7}, "made": {"Mg–O": 5}}, "neighbours_Å": "O 1.87, O 1.92, O 1.94, O 1.94, O 1.97, O 2.06", "guest's_Bader_charge_e": 2.07, "cell's_moment_μB": 2.0, "guest's_Hirshfeld_moment_μB": 1.91, "lowest_empty_level": {"over_the_film's_valence_edge_eV": -0.96, "share_on_the_guest": 0.66}, "atoms_within_3.6_Å_of_the_guest_xyz": "O 1.01 -0.44 1.51; O 0.70 1.76 0.31; O -0.03 0.59 -1.84; O -1.93 0.16 -0.13; O 1.36 -1.11 -0.91; O -0.84 -1.82 0.50; Si 1.11 -0.44 -2.38; Si -2.34 -1.45 -0.09; Si -0.46 2.61 1.17; O -0.87 1.67 2.40; Mg -0.45 -0.33 3.10; Mg 2.17 -2.22 0.59; Mg -0.62 2.48 -1.97; Si 2.47 0.19 2.07; O -1.56 2.85 -0.07; O -2.25 -2.06 -1.58; Si -0.52 -3.16 1.42; Mg 2.62 2.45 -0.07"}, "cell 2": {"charge_correction_in_that_eV": 3.87, "film's_bonds_changed": {"broken": {"Mg–O": 12}, "made": {"Mg–O": 9}}, "neighbours_Å": "O 1.89, O 1.89, O 1.93, O 1.95, O 1.99, O 2.11", "guest's_Bader_charge_e": 2.08, "cell's_moment_μB": 2.0, "guest's_Hirshfeld_moment_μB": 2.03, "lowest_empty_level": {"over_the_film's_valence_edge_eV": -1.48, "share_on_the_guest": 0.61}, "atoms_within_3.6_Å_of_the_guest_xyz": "O -1.36 1.05 -0.77; O 0.26 -1.68 -0.83; O -1.58 -0.60 0.93; O 0.71 -0.86 1.60; O 0.29 1.68 1.03; O 1.82 0.44 -0.96; Si -2.57 0.48 0.23; Si -0.75 -2.97 -0.43; Mg -0.03 0.86 3.03; Mg 2.26 -1.60 -1.50; Si 2.24 -1.34 1.91; Mg -1.26 -1.87 2.47; Si 0.84 3.19 0.60; Mg 3.10 1.28 0.53; Si 2.21 1.07 -2.46; O 2.95 -1.99 0.50"}}}}, "doubts": ["Some of these results are doubtful; see the notes after them."], "notes_on_the_results": {"doubts": ["At charge +1 in cell 2, the film ends 0.31 eV lower in r²SCAN once the guest is taken out again, and that gain isn't counted.", "At charge +2 in cell 2, the film ends 0.68 eV lower in r²SCAN once the guest is taken out again, and that gain isn't counted.", "At charge +3 in cell 2, the film ends 0.68 eV lower in r²SCAN once the guest is taken out again, and that gain isn't counted."]}, "run_times": ["the guest's starting places, by geometry alone, 2 runs: 7 to 8 s each on 4 vCPUs (AMD EPYC 9755).", "relaxations with a learned potential, and not DFT, 20 runs (111 atoms): 4 to 31 s each on one shared H100.", "relaxations at each charge, in r²SCAN at the searches' cutoff, in our DFT code, 2 runs (111 atoms): 287 to 297 s each on one H100.", "relaxations at each charge, in r²SCAN at the searches' cutoff, in our DFT code, 11 runs (111 atoms): 685 to 1,800 s each on 4 vCPUs (AMD EPYC 9755).", "relaxations of the film with the guest taken out, in r²SCAN at the searches' cutoff, in our DFT code, 7 runs (110 atoms): 202 to 644 s each on 4 vCPUs (AMD EPYC 9755).", "single points in r²SCAN, with the search for lower states, in our DFT code, 7 runs (110 atoms): 96 to 283 s each on 8 vCPUs (AMD EPYC 9755).", "single points in r²SCAN, then r²SCAN+rVV10, then PBEsol, with the search for lower states, in our DFT code, 12 runs (110 to 111 atoms): 44 to 424 s each on 8 vCPUs (AMD EPYC, AMD EPYC 9755).", "single points in HSE06, then DD-PBE0, with the search for lower states, in our DFT code, 2 runs (110 atoms): 12 s each on one H200.", "single points in HSE06, then DD-PBE0, with the search for lower states, in our DFT code, 10 runs (111 atoms): 28 to 47 s each on one H100.", "the free atom in r²SCAN, in our DFT code (1 atoms): 26 s on 8 vCPUs (AMD EPYC).", "the free atom in r²SCAN+rVV10, in our DFT code (1 atoms): 35 s on 8 vCPUs (AMD EPYC).", "the free atom in PBEsol, in our DFT code (1 atoms): 19 s on 8 vCPUs (AMD EPYC).", "the free atom in HSE06, in our DFT code (1 atoms): 29 s on 8 vCPUs (AMD EPYC).", "the free atom in DD-PBE0, in our DFT code (1 atoms): 79 s on 8 vCPUs (AMD EPYC 9755).", "the guest's own crystal, relaxed in r²SCAN, in our DFT code (2 atoms): 11 s on 8 vCPUs (AMD EPYC).", "the guest's own crystal, relaxed in r²SCAN+rVV10, in our DFT code (2 atoms): 11 s on 8 vCPUs (AMD EPYC).", "the guest's own crystal, relaxed in PBEsol, in our DFT code (2 atoms): 16 s on 8 vCPUs (AMD EPYC)."]}